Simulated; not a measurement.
{"material": "amorphous Nb₁O₁.₈₂N₀.₄₅ on monolayer MoSe₂", "family": "amorphous insulators on monolayer channels", "design": {"channel": "MoSe2", "host": "Nb", "guest": null, "share": 0.1, "nitrogen": 0.2}, "what": "band alignment of amorphous Nb₁O₁.₈₂N₀.₄₅ and monolayer MoSe₂, as the mean of 15 stacks", "method": "A stack is periodic, with one perfect trigonal prismatic sheet of 12 formula units between the two faces of a film of the insulator. The film was melted and quenched alone by the learned potential PET-MAD, with every mass set to 25 u, and four hydrogens on each face, which extra anions balance (two H₂O in an oxide). Restraints kept it within 21 Å, the anions apart, and each hydrogen on an anion near its face. That potential, with D3's dispersion, laid the sheet on the film and set the stack's height. Then r²SCAN+rVV10 relaxed its atoms for up to about eight steps at Γ, and r²SCAN at one other k-point lined up the sheet and the film's middle by the potentials at their atoms. The insulator's edges are medians over 6 cells of the glass alone, which PET-MAD quenched and r²SCAN relaxed. They are from PBE0 with 1/ε∞ of exact exchange, in one snapshot of PET-MAD's zero-point and 300 K vibrations. The sheet is cut from the 2H crystal, as r²SCAN+rVV10 relaxes that. Its edges are the free sheet's in HSE06, each moved as spin–orbit coupling moves r²SCAN's. The code is our DFT code, but for the crystal, the spin–orbit shifts and the glass's ε∞, which are VASP's. VASP is version 6.6.1, in our patched build r9 for the channel, and our patched build r10 for the permittivity. Stacks and cells of the glass are tested by their structures, with limits of our own, and those that fail are left out of the means. A stack fails if its film flew apart in the melt, if its film is polarised, if it holds a molecule of N₂, or if it partly crystallised. A cell of the glass fails for either of the last two reasons, and also counts as partly crystallised if neighbouring cations' bond-order vectors q₆ overlap by over 0.5 on average. One with a bond between two anions is also run in r²SCAN on 2×2×2 k-points, and fails unless it has a gap of at least 0.5 eV there. Any that fail several tests are counted under only one. The method's own check against measurements was made without these tests. A film counts as polarised if its ions' formal charges, such as −2 for O, add up to a dipole of over 15 e Å, or if its potential varies by over 1 eV with depth. That potential is r²SCAN's at the atoms, less the bulk glass's, averaged over each of six layers 3 Å deep, and without the part that the two surfaces share in the median of this design's films. In 1 of the 6 cells of the glass that count, the conduction edge passes over a different number of empty levels in the snapshot than at rest, so its shift with the vibrations is partly a change of level. PET-MAD gives forces in two ways, as the gradient of its energy and by a quicker direct prediction, which needn't agree with it. The glass alone was quenched with the gradient. The stacks, and the glasses in the method's own check against measurements, were quenched with the direct forces. In 1 of the 15 stacks that count, the film has a bond between two anions. The optical permittivity is from r²SCAN in VASP.", "check_against_measurements": {"summary": "This method failed its check, against 20 barriers for holes by photoemission on MoS₂ and WS₂ of one or more layers. A change of insulator was 1.31 eV off (root mean square), where 0.5 was allowed and predicting no change gives 1.28. The values were 1.0 eV off, and the worst, one each of TiO₂ and ZnO, 2.5 eV. Three changes of channel on silica were 0.95 eV off, against 0.57. Six conduction edges by internal photoemission were from 0.4 eV too low to 1.4 eV too high. These figures are from before hydrogen was tethered to the anions in the melt. The channel's gap, which the barrier for electrons subtracts, is unchecked, as are the density, the permittivity and the bonds.", "properties": {}}, "caveats": ["A stack has a gap if r²SCAN gives it over 0.3 eV at its one k-point. The others are averaged in, and the mean is unsound if they are the majority.", "By our own rule, a cell is partly crystallised if its cations' strongest Bragg peak is over half a perfect crystal's. Glassy ones have 0.15 to 0.4 of it, and some lie between.", "The hybrid's gaps of these glasses can miss those of real films by about 2 eV either way. Silica's is 9.9 eV against a measured 8.9 (Afanas'ev and Stesmans, 2000).", "The quick quench leaves defects in some films, such as molecules of water, or silicon with under four anions."], "caution": "Some of these results are doubtful; see the notes after them.", "percent_of_stacks_with_a_gap": 93.333, "channel_gap_ev": 1.799, "values": {"electron_barrier_ev": -0.234, "hole_barrier_ev": 2.229, "insulator_gap_ev": 3.794, "density_g_cm3": 4.174, "optical_permittivity": 5.049}, "standard_errors_of_sampling": {"electron_barrier_ev": 0.102, "hole_barrier_ev": 0.113, "insulator_gap_ev": 0.054, "density_g_cm3": 0.04, "optical_permittivity": 0.052}, "standard_deviation_between_stacks_ev": 0.375, "with_the_glass_edges_from": {"r2scan": {"electron_barrier_ev": -0.661, "hole_barrier_ev": 1.622}, "hse06": {"electron_barrier_ev": -0.359, "hole_barrier_ev": 2.146}, "dielectric_dependent_pbe0_at_rest": {"electron_barrier_ev": -0.136, "hole_barrier_ev": 2.255}}, "tests_of_the_structures": {"stacks": {"calculated": 16, "passed": 15, "polarised": 1}, "cells_of_the_glass": {"calculated": 6, "passed": 6}}, "estimate_for_four_sheets": {"how": "No such stack was calculated. Four free sheets' edges are placed by the potentials at their outermost sheet's atoms, in the monolayer's line-up. They are from a 6×6 k-mesh, which can widen the gap by about 0.1 eV.", "electron_barrier_ev": -0.195, "hole_barrier_ev": 2.45, "channel_gap_ev": 1.539}, "definitions": "The barrier for holes is the channel's valence edge less the insulator's, and that for electrons is the insulator's conduction edge less the channel's. By our own rule, the glass's valence edge passes over one filled level for every 20 anions, which in oxides usually puts it 0.2 to 0.7 eV under the highest, and with nitrogen can put it further. Its conduction edge passes over up to as many empty levels that are spread over fewer than ten atoms.", "notes_on_the_results": {"caveats": ["The barriers rest on the dipoles of the film's faces, which the potential and the assumed amount of hydrogen set, and the standard errors leave that out. The potential feels no long-range field, and nothing keeps a film unpolarised. So a stack's barriers are for the film's middle, between faces whose own can differ by up to 1 eV in the stacks that count. An insulator that is grown on a sheet may meet it quite differently, and its screening of the sheet's gap isn't included."]}, "run_times": ["r²SCAN and HSE06 on the channel in our DFT code, 2 runs (3 to 12 atoms): 10 to 58 s each on 16 vCPUs (AMD EPYC).", "melt and quench of the film with PET-MAD, 16 runs (133 atoms): 826 to 2,323 s each on 4 vCPUs (AMD EPYC, Intel Xeon).", "relaxation of the sheet on the film with PET-MAD and D3, 16 runs (169 atoms): 277 to 820 s each on 4 vCPUs (AMD EPYC, Intel Xeon).", "r²SCAN+rVV10 relaxation of the stack in our DFT code, 16 runs (169 atoms): 82 to 220 s each on 16 vCPUs (AMD EPYC).", "melt, quench and vibrations of the glass with PET-MAD, on its energy's gradient, 6 runs (101 atoms): 2,544 to 3,145 s each on 4 vCPUs (AMD EPYC).", "r²SCAN relaxation of the glass in our DFT code, 6 runs (101 atoms): 248 to 1,677 s each on 16 vCPUs (AMD EPYC, Intel Xeon).", "levels of the glass in our DFT code, once with HSE06 and twice with dielectric-dependent PBE0, 6 runs (101 atoms): 246 to 485 s each on 16 vCPUs (AMD EPYC, Intel Xeon)."]}